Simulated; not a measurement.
{"formula": "Pt6SnTe2", "space_group": "I4mm", "property": "optical response and colour of a metal", "method": {"name": "r²SCAN", "program": "dft", "known_error": "In our tests on 21 metals, its reflectance near 633 nm missed the measured one by 4 percentage points in the median, but by 19 to 28 in copper, TiN and AuAl₂, and in an earlier test by 38 in VN."}, "notes": ["The spectrum is that of independent particles, without local fields or spin–orbit coupling. The free electrons' damping isn't calculated, but taken as 0.1 eV. The transitions between bands are smeared by 0.1 eV, and their lifetimes, which would smooth peaks and dips, are left out.", "A reflectance is a flat surface's at normal incidence, and the colour is that of its mirror reflection in daylight. They and ε are means over polarisations. The film is free-standing and has that mean ε, and the sunlight is AM1.5G. The sphere is far smaller than the wavelength, and a value for a range is a mean over photon energy. The dip is the lowest clear local minimum from 390 to 750 nm, and its place is only rough.", "The lowest plasmon is taken as the first energy at which ε₁ rises through zero with an ε₂ under 2, or under 5 if that zero is sharp. The strongest peak of energy loss can lie far higher. Over 8 eV ε₁ often grazes zero, so the plasmon can be many eV wide, and another zero could have counted. Its energy hasn't been tested against measurement."], "structure": {"cell": {"a": 4.072, "c": 20.765}, "sites": [["Pt", "2a", 0, 0, 0], ["Pt", "2a", 0, 0, 0.2974], ["Pt", "4b", 0, 0.5, 0.0952], ["Pt", "4b", 0, 0.5, 0.403], ["Sn", "2a", 0, 0, 0.4964], ["Te", "2a", 0, 0, 0.1758], ["Te", "2a", 0, 0, 0.8126]], "relaxed_in": "r²SCAN", "starting_structure": "a guess, made by putting other elements into another crystal's structure, and relaxing or resizing it with learned potentials"}, "values": {"unscreened_plasma_energy_of_free_electrons_eV": 2.85, "least_unscreened_plasma_energy_over_polarisations_eV": 1.15, "polarisation_of_plasmon_and_onset": "across c", "lowest_plasmon_eV": 14.46, "interband_onset_eV": null, "reflectance_percent": {"450 nm": 53, "550 nm": 60, "633 nm": 60, "650 nm": 58}, "permittivity_at_633_nm": {"ε1": 2.8, "ε2": 32}, "dip_in_reflectance": {"wavelength_nm": 740, "reflectance_percent": 52}, "interband_ε2": {"0.5 eV": 57, "0.75 eV": 36, "1 eV": 50, "1.25 eV": 37, "1.5 eV": 26, "2 eV": 32, "3 eV": 12, "5 eV": 7.1}, "colour_CIELAB": {"L*": 82, "a*": -2, "b*": 6, "C*": 6}, "sunlight_absorbed_by_an_opaque_piece_percent": 42, "daylight_through_a_10_nm_film_percent": 18, "width_of_hyperbolic_range_eV": 0.0, "absorption_of_a_small_sphere_in_water_um2_per_um3": {"400 to 700 nm": 15, "700 to 1350 nm": 4.4}, "mean_interband_ε2_from_800_to_2500_nm": 40}, "ground_state": {"method": "r²SCAN", "program": "dft", "energy_above_hull_meV_per_atom": 116, "magnetic_order": "none"}, "notes_on_the_results": {"notes": ["The free electrons' plasma energy is 2.85 eV (3.4 across c and 1.1 along c). The plasmon is given for light polarised across c, where the crystal conducts best. That polarisation's ε₁ first rises through zero at 0.60 eV, but with an ε₂ of 44 that is too damped to count as a plasmon. The lowest zero that is sharp, or has little loss, is the plasmon at 14.46 eV.", "Up to 8 eV, the mean ε₂ of the transitions between bands has local peaks of 58 at 0.5 eV, 50 at 1.0 eV, 32 at 2.0 eV and 7.9 at 6.0 eV. For light polarised across c, the ε₂ of the transitions between bands is already over 1 at 0.3 eV, the lowest energy that is looked at, so no onset is given. A clear window, in which it stays under 1 just above the plasmon, is looked for only where the plasmon lies under 5 eV.", "The absorption of a small sphere of it in water has no strong, clear peak between 0.5 and 5 eV, but rises to 58 μm² per μm³ by 5 eV. The sphere's plasmon needs ε₁ near −3.5 and a small ε₂.", "From 6.65 eV to 7.40 eV, ε₁ is negative for one polarisation and positive for another, and that is the widest of several such stretches. But to count as hyperbolic it has to be larger in size than ε₂ in both, and no such range is 0.05 eV wide. Within that stretch it comes nearest at 6.96 eV, where ε is 0.65 + 6.0i across c and −1.4 + 7.5i along c."]}, "run_times": {"this_property": ["r²SCAN single point with independent-particle optics (9 atoms, 512 k-points, 160 bands, k·p interpolation between the k-points): 1.9 min on 4 vCPUs (AMD EPYC)."]}}